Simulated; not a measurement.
{"formula": "FeSbSe", "space_group": "P2_1/c", "property": "infrared spectrum", "method": {"name": "r²SCAN, from the harmonic vibrations at Γ and the Born charges", "program": "dft", "known_error": "In our tests of r²SCAN on 200 measured infrared and Raman lines of 41 crystals, half of the frequencies were within 1.6% and nine in ten within 7%, soft ones worst, but no intensity was compared with a measurement."}, "notes": ["By symmetry, the optical modes are 9Ag + 9Bg, seen in Raman spectra alone; and 8Au + 7Bu, seen in infrared spectra alone.", "Only a few kinds of bond are examined in naming a mode's motion, so it may also stretch others.", "The lines are at their harmonic, transverse frequencies. Stability away from Γ wasn't calculated. Intensities are areas, averaged over directions and for a mole of the formula as it's written. A relative one has the largest as 100, and is null where symmetry forbids the line. Brackets give the direction of the field that is absorbed. Only the main shares of the kinetic energy are given.", "The values leave out spin–orbit coupling."], "caution": "The crystal's structure or ground state is in some doubt; see the notes after the results.", "values": {"infrared_active_lines": 15, "strongest_line_cm-1": 268, "its_intensity_km_per_mol": 837, "total_intensity_km_per_mol": 2369, "highest_polar_longitudinal_frequency_cm-1": 348, "lines": [{"frequency_cm-1": 98, "symmetry": "Ag", "relative_intensity": null, "raman_active": true, "kinetic_energy": "Sb 73%, Se 22%"}, {"frequency_cm-1": 102, "symmetry": "Bg", "relative_intensity": null, "raman_active": true, "kinetic_energy": "Sb 65%, Se 30%"}, {"frequency_cm-1": 129, "symmetry": "Au (∥ b)", "relative_intensity": 0, "raman_active": false, "kinetic_energy": "Sb 80%"}, {"frequency_cm-1": 132, "symmetry": "Au (∥ b)", "relative_intensity": 2, "raman_active": false, "kinetic_energy": "Sb 76%, Se 17%"}, {"frequency_cm-1": 134, "symmetry": "Ag", "relative_intensity": null, "raman_active": true, "kinetic_energy": "Sb 87%"}, {"frequency_cm-1": 135, "symmetry": "Bg", "relative_intensity": null, "raman_active": true, "kinetic_energy": "Sb 81%"}, {"frequency_cm-1": 142, "symmetry": "Ag", "relative_intensity": null, "raman_active": true, "kinetic_energy": "Sb 58%, Se 38%"}, {"frequency_cm-1": 148, "symmetry": "Bg", "relative_intensity": null, "raman_active": true, "kinetic_energy": "Sb 59%, Se 34%"}, {"frequency_cm-1": 160, "symmetry": "Bu (⊥ b)", "relative_intensity": 2, "raman_active": false, "kinetic_energy": "Sb 96%"}, {"frequency_cm-1": 169, "symmetry": "Bu (⊥ b)", "relative_intensity": 14, "raman_active": false, "kinetic_energy": "Sb 50%, Se 39%"}, {"frequency_cm-1": 172, "symmetry": "Ag", "relative_intensity": null, "raman_active": true, "kinetic_energy": "Sb 50%, Se 43%"}, {"frequency_cm-1": 177, "symmetry": "Au (∥ b)", "relative_intensity": 4, "raman_active": false, "kinetic_energy": "Se 57%, Sb 31%"}, {"frequency_cm-1": 184, "symmetry": "Bg", "relative_intensity": null, "raman_active": true, "kinetic_energy": "Sb 47%, Se 47%"}, {"frequency_cm-1": 188, "symmetry": "Ag", "relative_intensity": null, "raman_active": true, "kinetic_energy": "Se 75%, Sb 20%"}, {"frequency_cm-1": 195, "symmetry": "Au (∥ b)", "relative_intensity": 3, "raman_active": false, "kinetic_energy": "Se 57%, Sb 32%"}, {"frequency_cm-1": 201, "symmetry": "Bu (⊥ b)", "relative_intensity": 12, "raman_active": false, "kinetic_energy": "Sb 50%, Se 40%"}, {"frequency_cm-1": 211, "symmetry": "Bu (⊥ b)", "relative_intensity": 1, "raman_active": false, "kinetic_energy": "Se 92%"}, {"frequency_cm-1": 214, "symmetry": "Au (∥ b)", "relative_intensity": 0, "raman_active": false, "kinetic_energy": "Se 63%, Sb 27%"}, {"frequency_cm-1": 222, "symmetry": "Ag", "relative_intensity": null, "raman_active": true, "kinetic_energy": "Se 86%"}, {"frequency_cm-1": 223, "symmetry": "Bg", "relative_intensity": null, "raman_active": true, "kinetic_energy": "Se 62%, Sb 29%"}, {"frequency_cm-1": 242, "symmetry": "Bg", "relative_intensity": null, "raman_active": true, "kinetic_energy": "Se 63%, Fe 21%, Sb 16%"}, {"frequency_cm-1": 249, "symmetry": "Au (∥ b)", "relative_intensity": 5, "raman_active": false, "kinetic_energy": "Fe 86%", "motion": "stretches Fe–Se"}, {"frequency_cm-1": 252, "symmetry": "Au (∥ b)", "relative_intensity": 35, "raman_active": false, "kinetic_energy": "Fe 74%, Se 23%", "motion": "stretches Fe–Se"}, {"frequency_cm-1": 255, "symmetry": "Bu (⊥ b)", "relative_intensity": 6, "raman_active": false, "kinetic_energy": "Fe 96%", "motion": "stretches Fe–Se"}, {"frequency_cm-1": 258, "symmetry": "Ag", "relative_intensity": null, "raman_active": true, "kinetic_energy": "Fe 86%", "motion": "stretches Fe–Se"}, {"frequency_cm-1": 263, "symmetry": "Bg", "relative_intensity": null, "raman_active": true, "kinetic_energy": "Fe 75%, Se 25%", "motion": "stretches Fe–Se"}, {"frequency_cm-1": 268, "symmetry": "Bu (⊥ b)", "relative_intensity": 100, "raman_active": false, "kinetic_energy": "Fe 72%, Se 24%", "motion": "stretches Fe–Se"}, {"frequency_cm-1": 282, "symmetry": "Ag", "relative_intensity": null, "raman_active": true, "kinetic_energy": "Fe 87%", "motion": "stretches Fe–Se"}, {"frequency_cm-1": 283, "symmetry": "Bg", "relative_intensity": null, "raman_active": true, "kinetic_energy": "Fe 83%", "motion": "stretches Fe–Se"}, {"frequency_cm-1": 304, "symmetry": "Bg", "relative_intensity": null, "raman_active": true, "kinetic_energy": "Fe 86%", "motion": "stretches Fe–Se"}, {"frequency_cm-1": 304, "symmetry": "Ag", "relative_intensity": null, "raman_active": true, "kinetic_energy": "Fe 90%", "motion": "stretches Fe–Se"}, {"frequency_cm-1": 310, "symmetry": "Bu (⊥ b)", "relative_intensity": 67, "raman_active": false, "kinetic_energy": "Fe 62%, Se 38%", "motion": "stretches Fe–Se"}, {"frequency_cm-1": 321, "symmetry": "Au (∥ b)", "relative_intensity": 31, "raman_active": false, "kinetic_energy": "Fe 71%, Se 28%", "motion": "stretches Fe–Se"}]}, "structure": {"cell": {"a": 6.205, "b": 6.099, "c": 6.211, "beta": 113.35}, "sites": [["Fe", "4e", 0.2096, 0.0089, 0.202], ["Sb", "4e", 0.3569, 0.638, 0.1248], ["Se", "4e", 0.1461, 0.1376, 0.8278]], "relaxed_in": "r²SCAN", "starting_structure": "a calculated one from the Materials Project"}, "ground_state": {"method": "r²SCAN", "program": "dft", "energy_above_hull_meV_per_atom": 137, "magnetic_order": "none"}, "notes_on_the_results": {"notes": ["The Born charges, as means over directions and each element's atoms, are −5.92 for Fe, 3.58 for Sb and 2.34 for Se.", "The remaining notes are on the crystal's structure and ground state.", "Without spin–orbit coupling, a narrow gap in r²SCAN of a compound of Sb, Te, Hg or Tl can be too wide as well as too narrow."]}, "run_times": {"this_property": ["r²SCAN DFPT Γ-point phonons, permittivity and Born charges with their ground state (12 atoms, 180 k-points, further k-points of its own for the field's response): 4.6 min on 16 vCPUs (Intel Xeon)."]}}